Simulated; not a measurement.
{"property": "core-level binding energies and their shifts (XPS)", "surface": "Ru(0001), with a full layer of H in fcc hollows", "species": "RuO4 (ruthenium tetroxide), after a reaction on the surface. It has become HO4Ru (with H from the slab, bonded to the surface's Ru). Within the slab 3 Ru–H bonds opened.", "structure_from": "r²SCAN+rVV10 in our DFT code relaxed it, after a search with a learned potential. That search was for the whole adsorbate and met this product on the way, so other products may lie lower, and the barrier to it wasn't calculated. In that functional it lies at -2.22 eV from the clean slab and the free adsorbate.", "series": ["Core levels of the products of the adsorption of compounds of Ru on Ru(0001), with a full layer of H in fcc hollows, changing the ligands", "Core levels of the products of the adsorption of RuO4 on Ru(0001), changing how the surface is ended"], "slab": "The slab was cut from the bulk crystal, with 4 atomic layers. The lowest 2 are held at the bulk's places. Here its cell has 65 Ru, 16 H and 4 O in all, on 1.01 nm², which makes 0.99 of the added species per nm².", "definition": "A binding energy is the energy that takes one electron out of that atom's core shell, with the other electrons relaxed and the nuclei held, as in the main line of an X-ray photoelectron spectrum (XPS). It counts from the Fermi level. For a shift from a gas, the clean face's work function is added. A shift is this line less the other, so that a positive one is a higher binding energy. Its initial-state part is the change in the depth of the shell's Kohn–Sham level without a hole, and its final-state part is the rest, which is negative where the hole is better screened. Satellites, multiplets and vibrations are left out.", "method": "Plane-wave PAW DFT in VASP 6.6.1, in r²SCAN, RPBE and PBEsol, all on that one structure, with a cutoff of 450 eV, real-space projectors, Gaussian smearing of 0.15 eV, a shifted 3×3 mesh, and the Coulomb kernel cut off across the vacuum. The PAW files are Ru, H and O. Each energy is the difference of two self-consistent total energies, with and without the hole (ΔSCF). The hole is spherical and has no spin, and the rest of the core is frozen. The runs have no spin. The electron goes to the Fermi level. Our own classical correction, for a charge and its mirror image with the calculated dipole, takes out the repulsion of the hole's periodic images. Charges are Bader's, from critic2, and count the hole's own. They're only a rough guide to a shift, since a hole makes its atom's basin swell, and the border between two atoms of one element moves easily. So a species' gain of Bader electrons overstates what the hole draws from the slab, most of all where its atom is bonded to the surface. A bond here is a distance within about 0.4 Å of the sum of two covalent radii.", "scale": "The calculation gives only differences, so each functional is made to match one measured line of each element, which no shift depends on: Ru 3d5/2 at 280 eV from the Fermi level in ruthenium (as given by the X-Ray Data Booklet); O 1s at 539.9 eV in H2O gas (as given by Ozaki et al., 2016).", "known_errors": "Our lab check was on faces of metals, clean and with atoms or small molecules. r²SCAN missed 19 measured shifts of the substrate's own top atoms by 0.07 eV on average, or 20% of their mean size (RPBE by 0.06 eV and PBEsol by 0.06 eV), and by 0.1 at most, and had the right sign in 15 of the 15 of 0.2 eV or more. It missed 34 binding energies by 0.20 eV on average, or 0.05% (RPBE by 0.26 eV and PBEsol by 0.27 eV), and by 0.7 at most. In a change of those from one species or surface to another it missed by 0.29 eV, or 23% of the changes' mean size. That met our own marks. It had no case like this one, with such a species on this sort of substrate, so these values' errors may be larger. A transition metal's own line in a compound is less sure: r²SCAN missed 6 measured shifts of Ti, Cr, Fe and Co between gases by 0.45 eV on average, or 18% (HSE06 by 0.30 eV). On the molecules by which we chose the PAW files, r²SCAN's shifts differed on average from those of all-electron PySCF, whose whole core relaxes, by 0.34 eV for Ru (5%; 3 molecules; 0.07 eV in the final-state part alone) and 0.03 eV for O (2%; 8 molecules; 0.05 eV in the final-state part alone). In tests on Al, Cu or Ru, a line moved by 0.02 eV on average and 0.07 at most with the holes twice as far apart, at the same coverage (6 holes, in PBEsol); by 0.01 eV on average and 0.02 at most with a finer k-mesh (6 holes, in PBEsol); by 0.04 eV on average and 0.14 at most with a cutoff of 600 eV and exact projectors (6 holes, in r²SCAN). At the top of a tall species the holes' distance moved one by 0.11 eV. No thicker slab of a metal was tested. No shift of a surface species from a free molecule was checked against measurements, and such a one also has the error of the face's vacuum level. The lines are for this coverage, and include the field of the species in the other cells. In three PBEsol tests outside metals, a quarter of the coverage moved a line by 0.14 to 0.37 eV, or 14 to 27% of the species' change to the vacuum level. A line also depends on its structure: bonds 0.02 Å shorter moved one molecule's Hf 4f by 0.22 eV.", "substrate": {"about": "Its own lines are of a hole in a supercell of 96 atoms of the bulk crystal, at the slab's calculated lattice. The scales' crystals have lattices of their own, so even a pure metal's line can differ a little from the one that sets its scale.", "binding_energy_eV": {"Ru 3d5/2": {"r²SCAN": 279.99, "RPBE": 280.0, "PBEsol": 279.99}}, "clean_face's_work_function_eV": {"r²SCAN": 5.0, "RPBE": 4.84, "PBEsol": 5.03}, "work_function_with_the_species_in_r²SCAN_eV": 5.69}, "lines": [{"line": "Ru 3d5/2", "atom": "Ru1", "which_is": "Ru in HO4Ru, bonded to 4 O", "atoms_like_it_with_itself": 1, "bond_lengths_ang": {"O": [1.68, 1.68, 1.88, 1.9]}, "height_over_the_clean_face's_outermost_heavy_atom_ang": 3.4, "binding_energy_eV": {"r²SCAN": 282.83, "RPBE": 282.52, "PBEsol": 282.45}, "shifts": [{"from": "the substrate's own line", "eV": {"r²SCAN": 2.84, "RPBE": 2.53, "PBEsol": 2.46}, "initial-state_part_in_r²SCAN_eV": 2.76, "final-state_part_in_r²SCAN_eV": 0.08}, {"from": "free RuO4's Ru bonded to 4 O", "eV": {"r²SCAN": -7.81, "RPBE": -7.52, "PBEsol": -7.37}, "initial-state_part_in_r²SCAN_eV": -3.49, "final-state_part_in_r²SCAN_eV": -4.32}], "in_r²SCAN": {"bader_charge_without_and_with_the_hole_e": [1.88, 1.41], "species'_gain_of_bader_electrons_with_the_hole": 1.1, "correction_for_the_hole's_images_already_included_eV": -0.01}}, {"line": "O 1s", "atom": "O2", "which_is": "O in HO4Ru, bonded to Ru, and to 3 Ru of the surface", "atoms_like_it_with_itself": 1, "bond_lengths_ang": {"Ru": [1.9], "surface Ru": [2.07, 2.16, 2.17]}, "height_over_the_clean_face's_outermost_heavy_atom_ang": 1.5, "binding_energy_eV": {"r²SCAN": 530.77, "RPBE": 530.83, "PBEsol": 531.11}, "shifts": [{"from": "free RuO4's O bonded to Ru", "eV": {"r²SCAN": -3.54, "RPBE": -3.48, "PBEsol": -3.28}, "initial-state_part_in_r²SCAN_eV": -0.43, "final-state_part_in_r²SCAN_eV": -3.11}], "in_r²SCAN": {"bader_charge_without_and_with_the_hole_e": [-0.91, -0.66], "species'_gain_of_bader_electrons_with_the_hole": 0.79, "correction_for_the_hole's_images_already_included_eV": 0.0}}, {"line": "O 1s", "atom": "O3", "which_is": "O in HO4Ru, bonded to Ru", "atoms_like_it_with_itself": 2, "bond_lengths_ang": {"Ru": [1.68]}, "height_over_the_clean_face's_outermost_heavy_atom_ang": 3.6, "binding_energy_eV": {"r²SCAN": 529.26, "RPBE": 529.35, "PBEsol": 529.53}, "shifts": [{"from": "free RuO4's O bonded to Ru", "eV": {"r²SCAN": -5.05, "RPBE": -4.96, "PBEsol": -4.86}, "initial-state_part_in_r²SCAN_eV": -1.35, "final-state_part_in_r²SCAN_eV": -3.7}], "in_r²SCAN": {"bader_charge_without_and_with_the_hole_e": [-0.63, -0.53], "species'_gain_of_bader_electrons_with_the_hole": 0.93, "correction_for_the_hole's_images_already_included_eV": 0.0}}, {"line": "O 1s", "atom": "O4", "which_is": "O in HO4Ru, bonded to H and Ru", "atoms_like_it_with_itself": 1, "bond_lengths_ang": {"H": [0.97], "Ru": [1.88]}, "height_over_the_clean_face's_outermost_heavy_atom_ang": 3.6, "binding_energy_eV": {"r²SCAN": 530.6, "RPBE": 530.63, "PBEsol": 530.71}, "shifts": [{"from": "free RuO4's O bonded to Ru", "eV": {"r²SCAN": -3.72, "RPBE": -3.68, "PBEsol": -3.68}, "initial-state_part_in_r²SCAN_eV": -1.85, "final-state_part_in_r²SCAN_eV": -1.87}], "in_r²SCAN": {"bader_charge_without_and_with_the_hole_e": [-0.97, -0.71], "species'_gain_of_bader_electrons_with_the_hole": 0.72, "correction_for_the_hole's_images_already_included_eV": -0.03}}, {"line": "Ru 3d5/2", "atom": "Ru5", "which_is": "surface Ru bonded to 2 H and 9 Ru, and to O of the species", "atoms_like_it_with_itself": 3, "bond_lengths_ang": {"H": [1.89, 1.89], "Ru": "2.62 to 2.74", "species O": [2.16]}, "height_over_the_clean_face's_outermost_heavy_atom_ang": 0.0, "binding_energy_eV": {"r²SCAN": 279.92, "RPBE": 279.93, "PBEsol": 279.92}, "shifts": [{"from": "the substrate's own line", "eV": {"r²SCAN": -0.07, "RPBE": -0.07, "PBEsol": -0.07}, "initial-state_part_in_r²SCAN_eV": 0.0, "final-state_part_in_r²SCAN_eV": -0.07}], "in_r²SCAN": {"bader_charge_without_and_with_the_hole_e": [0.28, -0.04], "range_of_the_like_atoms'_initial-state_shifts_from_this_one_eV": [0.0, 0.07], "correction_for_the_hole's_images_already_included_eV": 0.0}}], "agreement_of_the_functionals": {"shifts_whose_sign_they_agree_on": 5, "shifts_whose_sign_they_disagree_on": 0, "other_shifts_within_0.1_eV_of_zero_in_one_or_more": 1, "their_mean_span": "0.22 eV, or 6% of the shifts' mean size"}, "clean_face's_top_atoms'_binding_energies_in_r²SCAN_eV": ["Ru bonded to 3 H and 9 Ru, 0.0 Å deep: 279.77", "Ru bonded to 12 Ru, 2.1 Å deep: 280.10"], "structure": {"about": "In Å, with z along the outward normal. The atoms with lines are numbered, and the rest of the species and the slab's nearest atoms follow.", "cell_ang": [[10.788, 0.0, 0.0], [-5.394, 9.343, 0.0], [0.0, 0.0, 21.0]], "atoms": ["Ru1 0.00 0.00 0.00", "O2 -0.18 -0.28 -1.88", "O3 -0.31 1.64 0.21", "O4 -1.55 -1.03 0.26", "Ru5 -0.24 -1.84 -3.37", "H -1.88 -1.35 -0.60", "O 1.39 -0.83 0.47", "H -1.61 -2.66 -2.37", "H 1.12 -2.67 -2.36", "Ru 1.06 0.44 -3.37", "Ru -1.56 0.44 -3.38", "H -2.96 -0.33 -2.37", "Ru -0.24 -3.43 -5.46", "Ru -1.59 -1.10 -5.50", "Ru 1.11 -1.10 -5.50", "H 2.47 -0.32 -2.37", "H 1.11 2.04 -2.37", "Ru 2.48 -1.89 -3.38", "Ru -2.96 -1.89 -3.38", "Ru 1.12 -4.22 -3.37", "Ru -1.60 -4.22 -3.38", "H -1.59 2.04 -2.36", "H -4.27 -2.65 -2.34", "H -0.24 -4.98 -2.35", "Ru -0.24 2.82 -3.38"]}, "run_times": ["the ground state of a slab in VASP, in PBEsol and then RPBE and then r²SCAN (85 atoms): 1,586 s on 16 vCPUs (Intel Xeon).", "a core hole of a slab in VASP, in PBEsol and then RPBE and then r²SCAN, 5 runs (85 atoms): 1,451 to 2,354 s each on 16 vCPUs (AMD EPYC, Intel Xeon)."]}